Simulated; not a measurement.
{"film": "Mo", "face": "Mo(110)", "precursor": "MoCp(CO)2(NO)", "co_reactants": ["N2O"], "abbreviations": {"CpH": "cyclopentadiene, C5H6", "Cp": "cyclopentadienyl, C5H5"}, "about": "A calculated cycle of thermal atomic layer deposition (ALD), in growth on one face of the film itself, so it says nothing of nucleation on another material. Its values are calculated, and use a measurement only where they say so. The precursor and the process may never have been tried, and volatility wasn't calculated. * marks an adsorbed species, (g) a gas and (s) a solid. Formulas show which atoms are joined, and no multiple bonds.", "caveat": "In rev-vdW-DF2's tests of this slab with Cl, CO and an adatom, a finer k-mesh than the energies' moved an energy of adsorption by up to 0.03 eV (1.5%), a wider cell (where the site was the same) by 0.02 eV (0.8%), and more held layers by 0.02 eV (0.9%), where the percentages are of those energies' mean size. ", "series": ["Thermal ALD on Mo(110) with N2O, in which the metal's precursor changes", "Thermal ALD on Mo(110) from MoCp(CO)2(NO), in which the co-reactant changes", "Thermal ALD from MoCp(CO)2(NO) and N2O, in which the film or its face changes"], "conditions": "MoCp(CO)2(NO) at 10 Pa for 2 s, then N2O at 100 Pa for 10 s, each followed by 5 s in vacuum.", "method": {"slab": "The slab was cut from the crystal at rev-vdW-DF2's lattice (a = 3.149 Å), and is 6.7 Å thick, with its lowest 50% of atoms held.", "dft": "Plane-wave PAW DFT in our DFT code. Each adsorbed fragment and each step was calculated alone on a slab about 11 to 14 Å wide. Learned potentials proposed poses and paths, and rev-vdW-DF2 gave the structures and the adsorbates' harmonic vibrations. r²SCAN+rVV10, optB88-vdW and RPBE are single points on those. optB88-vdW is close kin to rev-vdW-DF2, so their agreement shows little. RPBE has no dispersion, and can leave a molecule unbound on those structures, which acts as a false barrier to its landing, so its kinetics means little for bulky precursors.", "network": "The steps were listed by rule: the loss of each ligand, the scissions of small fragments, chosen transfers of H and of ligands, and the ways to volatile products. A step outside that list may be faster. A metal complex or silane that any of our cycles doses is taken only in the pose in which it lands, even where a step makes it on the face. Some have a form that is lower by 0.2 to about 2 eV, so such a step can be far too slow. A larger ligand breaks down only by the one or two routes that a rough search with the learned potential PET-MAD found easiest, and takes H in one order. That choice matters: for one Ru precursor, adding other cycles' carbon fragments cut the growth 7 to 600 times, and the precursor's own deposition thousands of times.", "rates": "Harmonic transition-state theory, on the adsorbates' own modes less a saddle's lowest, with those under 50 cm⁻¹ raised to that, and ideal gases with their full entropy. There's no tunnelling, and equivalent paths count once. Diffusion and a molecule's landing in its adsorbed state are assumed to have no barrier. An atom joins or leaves a solid, with no barrier, as a bare adatom. On a flat face a lone one usually lies well above the solid, so the last ligand may leave more easily at a real step or island. A metal atom can also do so with one of the face's O, as at a kink, and in a further run with one halogen. Either can give etching, which may or may not be real. Where DFT's layers of a compound film's own elements, or of Al or Zn, gather into islands, atoms also pass straight between those and the solids, which can speed etching as well as growth, though a step's values are a lone adatom's. Other atoms first have to leave theirs.", "simulation": "Our own mean-field rate equations, with 15 sites a nm² and nothing fitted to measurements, ran from the clean face for up to 100 cycles. Residues can go on building up for thousands, so even a growth that isn't marked as still changing may later fall, or stop. By-products never return, one with a metal, Si or B but no C or H leaves no faster than its vapour pressure in that functional allows (where it isn't also a reactant, and the calculated solids and 100 Pa of O2 can make it up; RPBE's is often many powers of ten above the others', and can give false etching), and the face keeps its structure. In a cycle, residues stay on top and block the face, and a solid that their chemical potentials favour is only noted. The precursor was also run by itself, on the steps that all its cycles on this face share, and once more with its metal's carbides, nitrides, oxides and phosphides free to grow and one atomic layer of the film within reach. Any carbon of its own can also become graphite, with no barrier, in a third such run, and in no other. In those three its own O, and its N except on a nitride, are crowded as its other fragments are. No other solid has a surface of its own, so the model can miss the growth of an oxide that ends a real window. The cycles ended sooner only where they repeated exactly, or were very slow to integrate. Any others are marked as still changing if their deposit varied by over 5% plus 0.005 atoms a nm² in the last 30, unless they swing. A swing's mean can depend on the time steps. Bare foreign adatoms that are under 1e-20 a site name no solid, unless the face also holds islands of them, or bare carbon chains.", "crowding": "A fragment's binding weakens as in DFT's layers of it, or of one with the same two or more atoms other than H, and steeply beyond the densest, which a small cell can make too sharp for a large ligand. Any other, and NH3, is raised by the layer's spreading pressure times its van der Waals footprint, and if it's volatile by at most its binding. Any attraction in DFT's layers is left out, unless single atoms gather into islands. A gas with a calculated vapour pressure counts as volatile above 1e-4 Pa, a sharp switch that can itself start or stop the growth. Only this cycle's own layers lend their curves, so another cycle on this face may crowd the same fragment differently. A molecule that may lie on top of the layer takes almost no room, so one that evaporates slowly can pile up past a layer. A metal complex's saddle is raised as its reactants are, and any other by the mean of its two sides. There are no hydrogen bonds between unlike species, so NH3 and H2O are hindered too much. In 5678 of our rev-vdW-DF2 calculations of a fragment or a saddle in a layer of another, made after this rule was chosen, the mean rise was 0.52 eV, and 0.80 eV by this rule, whose mean error was 0.50 eV (77% of the rises' mean size). 40% of those layers were of O, CO, Cl or F, and 75% on pure metals. A full layer can jam, since a step's products need their whole size in it, which can give a false lack of growth. Growth can be very sensitive to those sizes: making one residue 7% smaller cut one cycle's a hundredfold, and giving fragments that differ only in H their own sizes, in place of one, moved some onsets by over 200 K, in several functionals alike. The model also assumes that H crowds only H, that bare metal atoms crowd only each other, that a co-reactant's own O, N, halogen, Si, B, Al or Zn species crowd only each other (but for O beside a halide or oxide precursor), and that all the rest crowd each other. In DFT's layers those groups do crowd each other. The assumption stands in for a real layer's defects and for reactions on top of it, so the groups' amounts can add up to more than a real face holds. One further run has a single group. Where a layer was calculated in two cells, and its lone fragment binds more strongly in the wider one than in the narrower, that gain is left out, as is any smaller repulsion."}, "checks_against_measurements": ["This model missed our pass mark against published processes (70% of each outcome right, and temperatures within 50 K, better than guessing their median and 75% in order). So did an earlier version, whose cases guided its changes. It ran at its own doses, on flat faces, and is fitted to no case, but wasn't built blind to any. Growth counted, self-limited or not, at any temperature that the paper tried, unless one foreign solid stayed favoured. The figures are rev-vdW-DF2's. Its new cases are too few for a pass. Of 6 processes that grew the metal, it grew it in 3, but all of those are just old cases with one more dose. In 6 that grew an oxide or a nitride, it grew no metal, but nothing else either. For 7 precursors, its temperatures of decomposition were a mean 219 K from the published ones (42% of the absolute temperature; +162 K with its sign), or 120 K (23%; +40 K) if their carbon can become graphite, against 85 K for guessing their median. Many of the published ones are only upper bounds, and one is disputed. On the old cases, which are no test of the changes, it grew the metal in 19 of the 24 that did (RPBE in 4, and rev-vdW-DF2 in 2 if every adsorbate crowds every other), and wrongly in 3 of the 11 that didn't. It was off by 78 K (16%; +58 K) in 18 lowest reported temperatures of growth, against 47 K for guessing, and by 267 K (50%; +255 K) in 8 of decomposition, or 126 K (24%; +37 K) with graphite, against 86 K. Temperatures outside 50 to 650 °C count as those ends, and without graphite 9 of the 15 precursors didn't decompose below 650 °C. Most of the processes that grew the metal burn the ligands of Ru, Rh or Ir, and none confirms the model's growth from a chloride, or of a silicide or an aluminide.", "Against the tabulated enthalpies of 26 whole reactions of 12 precursors (halides, carbonyls and RuO₄), for each molecule of precursor, the mean absolute error was 1.57 eV (47% of the mean size) in rev-vdW-DF2, 1.59 (47%) in r²SCAN+rVV10, 1.94 (57%) in optB88-vdW and 1.76 (52%) in RPBE. Every one was too far uphill in every method, so the methods' spread doesn't show this error. VASP repeated three of them in all but RPBE, and was a further 0.05 to 0.36 eV uphill (2% to 13% of the error). In rev-vdW-DF2, 93 differences between them of over 0.3 eV (5.1 on average) were 15% off, and 95% had the right sign. So rev-vdW-DF2 missed our pass mark (0.5 eV and 15%). For 3 that burn two precursors' ligands, the mean absolute error was 5.53 eV (8.9% of the mean size) in rev-vdW-DF2, 4.46 (7.1%) in r²SCAN+rVV10, 5.67 (9.1%) in optB88-vdW and 4.88 (7.8%) in RPBE. So rev-vdW-DF2 missed our pass mark (the same).", "Against 15 barriers of small molecules on Ru, Rh, Ir and NiAl, derived from measurements (three are those of functionals that match molecular beams, one of them RPBE), the mean absolute error was 0.41 eV (46% of the mean size) in rev-vdW-DF2, 0.50 (55%) in r²SCAN+rVV10, 0.35 (39%) in optB88-vdW and 0.16 (18%) in RPBE. On average rev-vdW-DF2 put the 7 from the gas 0.56 eV (77%) too low, the 5 splittings on the surface 0.29 eV (31%) too low and the 3 recombinations 0.28 eV (22%) too high. In rev-vdW-DF2, 29 differences between them of over 0.2 eV (0.87 on average) were 58% off, and 86% had the right sign. So rev-vdW-DF2 missed our pass mark (0.2 eV and 25%, with differences under 50% off and 85% right in sign). RPBE met it. Trends between faces are barely tested. No measured case had a halogen, a precursor or a large ligand, or was on Mo or a silicide.", "Against 9 binding energies of H, O and small molecules on Ru, Rh and Ir, derived from measurements, the mean absolute error was 0.33 eV (29% of the mean size) in rev-vdW-DF2, 0.49 (43%) in r²SCAN+rVV10, 0.33 (29%) in optB88-vdW and 0.29 (25%) in RPBE. In rev-vdW-DF2, all of them were too strong. RPBE's error is mostly that of NH₃ and two alkanes, which it binds too weakly or not at all. In rev-vdW-DF2, 7 differences between them of over 0.2 eV (0.61 on average) were 25% off, and 100% had the right sign. So rev-vdW-DF2 missed our pass mark (0.2 eV and 25%, with differences under 50% off and 85% right in sign). Trends between faces are barely tested. No measured case had a halogen, a precursor or a large ligand, or was on Mo or a compound."], "this_network": {"fragments": 102, "steps": {"with a saddle": 165, "with no saddle on their lowest proposed path": 4, "with an estimated top": 11, "dropped, since a fragment of theirs falls apart by itself": 1}, "layers": 18}, "how_steps_are_given": "Each functional's list is the reaction energy and the barrier (electronic, in eV), and log10 of the rate constant per second at 200, 300 and 400 °C. All are for the bare face, and count from reactants that lie apart, so crowding changes them. A rate is the constant times each reactant's coverage, and a landing's is for one site at its dose's pressure. The bonds and the prefactor are rev-vdW-DF2's, and the prefactor goes with the electronic barrier at 300 °C. The lists of fastest steps rank only scissions, chosen transfers and desorption, and not additions or most other reverse steps, which may be faster.", "cycle": {"simulation": "rev-vdW-DF2's at 400 °C", "outcome": "self-limited growth, with solid MoO2 favoured", "its mean cycle's balance for each Mo atom, to two figures, without traces but with side reactions, which an endless supply of gas can make huge": "MoCp(CO)2(NO)(g) + 6e+07 N2O(g) → Mo(s) + 4.9 CO2(g) + 0.48 HCN(g) + 1.6 CO(g) + 2.3 H2(g) + 6e+07 N2(g) + 3e+07 O2(g)", "route": "One closed route along that cycle's net flows, for one unit of Mo. Others run beside it, so its net reaction needn't be the balance.", "net": {"reaction": "MoCp(CO)2(NO)(g) + 11 N2O(g) → Mo(s) + 7 CO2(g) + 5/2 H2(g) + 23/2 N2(g)", "electronic energy, and free energy at 200, 300 and 400 °C with each gas at 1 bar, in eV": {"rev-vdW-DF2": [-26.77, -33.58, -34.8, -36.05], "r²SCAN+rVV10": [-28.04, -34.85, -36.07, -37.33], "optB88-vdW": [-27.76, -34.57, -35.8, -37.05], "RPBE": [-27.87, -34.67, -35.9, -37.15]}, "agreement": "The functionals agree on the sign at 300 °C, where they differ by up to 1.27 eV, or 4% of its mean size.", "by_other_methods": {"about": "Enthalpy at 298 K, partly from measurement. The gases and the solid's free atoms are in each method, in Gaussians, with rev-vdW-DF2's vibrations. The atoms condense by their elements' measured enthalpies of sublimation (CRC Handbook, 2000), and a compound forms from its elements in rev-vdW-DF2. It has no spin–orbit coupling, whose lowering of a heavy atom would put deposition further downhill. No rate or simulation uses it. Against the tabulated enthalpies of 12 reductions of gaseous halides and oxides by H₂, the mean absolute error was 0.46 eV (20% of the mean size) in ωB97M-V, 0.55 (23%) in ωB97M(2) and 0.35 (15%) in CCSD(T). So ωB97M-V missed our pass mark (0.5 eV and 15%). On the 26 reactions by which the slabs' methods were checked, the mean absolute error was 0.72 eV (21% of the mean size) in ωB97M-V, 0.85 (25%) in ωB97M(2) and 0.32 (9.4%) in CCSD(T). On the 3 that burn ligands, the mean absolute error was 1.68 eV (2.7% of the mean size) in ωB97M-V, 1.68 (2.7%) in ωB97M(2) and 0.32 (2.1%) in CCSD(T) (on the 1 that gave a value). No scored case had Rh or Ir.", "enthalpy_at_25_°C_eV": {"CCSD(T)": -36.01, "ωB97M-V": -36.65, "ωB97M(2)": -35.3}}}, "doses": [{"dose": "MoCp(CO)2(NO)", "sum": "MoCp(CO)2(NO)(g) + O* → Mo(s) + 2 CO2(g) + 5/2 H2(g) + 1/2 N2(g) + 2 C2* + C*", "steps": [{"step": "MoCp(CO)2(NO)(g) → MoCp(CO)2(NO)*", "rev-vdW-DF2": [-6.14, 0.0, 3.7, 3.7, 3.6], "r²SCAN+rVV10": [-6.77, 0.0, 3.7, 3.7, 3.6], "optB88-vdW": [-5.96, 0.0, 3.7, 3.7, 3.6], "RPBE": [-3.51, 0.0, 3.7, 3.7, 3.6]}, {"step": "MoCp(CO)2(NO)* → MoCpN(CO)2* + O*, with no saddle by assumption", "note": "Many starts of MoCp(CO)2(NO)* fell apart as they relaxed on the learned potential PET-MAD, so the simulation lets it split and rejoin with no saddle, beside any path that has one. DFT didn't test that.", "reaction_energy_eV": {"rev-vdW-DF2": -3.84, "r²SCAN+rVV10": -4.08, "optB88-vdW": -3.86, "RPBE": -3.71}}, {"step": "MoCpN(CO)2* → MoCpN(CO)* + CO*", "rev-vdW-DF2": [0.58, 1.05, 2.3, 4.2, 5.6], "r²SCAN+rVV10": [0.51, 1.08, 2.0, 4.0, 5.4], "optB88-vdW": [0.52, 1.01, 2.7, 4.6, 5.9], "RPBE": [0.33, 0.98, 3.0, 4.9, 6.1], "bonds_at_the_saddle": "Mo–C 2.70 Å", "log10_prefactor": 13.5}, {"step": "MoCpN(CO)* → MoCpN* + CO*", "rev-vdW-DF2": [0.7, 0.82, 4.5, 6.0, 7.1], "r²SCAN+rVV10": [0.72, 0.92, 3.4, 5.2, 6.4], "optB88-vdW": [0.74, 0.75, 5.2, 6.7, 7.7], "RPBE": [0.97, 0.97, 4.1, 5.8, 7.0], "bonds_at_the_saddle": "Mo–C 2.83 Å", "log10_prefactor": 13.2}, {"step": "MoCpN* → Mo(Cp)* + N*", "rev-vdW-DF2": [0.36, 0.99, 2.7, 4.6, 5.8], "r²SCAN+rVV10": [0.37, 1.02, 2.4, 4.3, 5.6], "optB88-vdW": [0.39, 0.96, 3.0, 4.8, 6.1], "RPBE": [0.41, 0.93, 3.3, 5.1, 6.3], "bonds_at_the_saddle": "Mo–N 3.02 Å", "log10_prefactor": 13.3}, {"step": "Mo(Cp)* → Mo* + (Cp)*", "rev-vdW-DF2": [-0.03, 0.15, 11.0, 11.3, 11.5], "r²SCAN+rVV10": [-0.05, 0.18, 10.7, 11.1, 11.3], "optB88-vdW": [-0.07, 0.11, 11.4, 11.7, 11.9], "RPBE": [-0.12, 0.11, 11.4, 11.6, 11.8], "bonds_at_the_saddle": "Mo–C 3.27 Å", "log10_prefactor": 12.6}, {"step": "(Cp)* → CHCHCHCHCH*", "rev-vdW-DF2": [-0.53, 0.63, 6.7, 7.8, 8.6], "r²SCAN+rVV10": [-0.61, 0.65, 6.6, 7.7, 8.5], "optB88-vdW": [-0.52, 0.66, 6.4, 7.6, 8.4], "RPBE": [-0.46, 0.69, 6.2, 7.4, 8.2], "bonds_at_the_saddle": "C–C 2.00 Å", "log10_prefactor": 13.4}, {"step": "CHCHCHCHCH* → CHCHCCHCH* + H*", "rev-vdW-DF2": [-0.44, 0.43, 10.5, 11.0, 11.4], "r²SCAN+rVV10": [-0.53, 0.4, 10.7, 11.2, 11.6], "optB88-vdW": [-0.42, 0.48, 9.9, 10.5, 11.0], "RPBE": [-0.38, 0.49, 9.8, 10.5, 10.9], "bonds_at_the_saddle": "C–H 1.54 Å", "log10_prefactor": 14.8}, {"step": "CHCHCCHCH* → CHCHCCH* + CH*", "rev-vdW-DF2": [-0.7, 0.56, 7.8, 8.7, 9.4], "r²SCAN+rVV10": [-0.83, 0.51, 8.3, 9.2, 9.8], "optB88-vdW": [-0.64, 0.67, 6.5, 7.7, 8.6], "RPBE": [-0.72, 0.61, 7.2, 8.2, 9.0], "bonds_at_the_saddle": "C–C 1.90 Å", "log10_prefactor": 13.6}, {"step": "CHCHCCH* → C2H2* + CHC*", "rev-vdW-DF2": [-0.95, 0.41, 8.9, 9.6, 10.1], "r²SCAN+rVV10": [-1.09, 0.4, 9.0, 9.7, 10.2], "optB88-vdW": [-0.95, 0.46, 8.4, 9.2, 9.8], "RPBE": [-0.97, 0.46, 8.4, 9.2, 9.8], "bonds_at_the_saddle": "C–C 1.85 Å", "log10_prefactor": 13.2}, {"step": "C2H2* → CHC* + H*", "rev-vdW-DF2": [-0.03, 1.07, 3.5, 5.3, 6.5], "r²SCAN+rVV10": [-0.08, 1.12, 3.0, 4.8, 6.1], "optB88-vdW": [-0.01, 1.1, 3.2, 5.0, 6.3], "RPBE": [0.01, 1.12, 3.0, 4.9, 6.2], "bonds_at_the_saddle": "C–H 1.69 Å", "log10_prefactor": 14.7}, {"step": "CHC* → C2* + H*", "times": "2", "rev-vdW-DF2": [-0.15, 1.0, 3.8, 5.5, 6.6], "r²SCAN+rVV10": [-0.21, 1.02, 3.6, 5.3, 6.5], "optB88-vdW": [-0.14, 1.05, 3.3, 5.1, 6.3], "RPBE": [-0.1, 1.05, 3.3, 5.0, 6.3], "bonds_at_the_saddle": "C–H 1.39 Å", "log10_prefactor": 14.3}, {"step": "CO* + O* → CO2*", "times": "2", "rev-vdW-DF2": [1.47, 1.74, -5.9, -2.7, -0.4], "r²SCAN+rVV10": [1.56, 1.86, -7.2, -3.8, -1.3], "optB88-vdW": [1.51, 1.76, -6.1, -2.8, -0.5], "RPBE": [1.58, 1.77, -6.2, -2.9, -0.6], "bonds_at_the_saddle": "C–O 1.66 Å", "log10_prefactor": 12.6}, {"step": "CO2* → CO2(g)", "times": "2", "rev-vdW-DF2": [1.55, 1.55, 0.1, 3.0, 5.0], "r²SCAN+rVV10": [1.77, 1.77, -2.2, 1.0, 3.3], "optB88-vdW": [1.54, 1.54, 0.2, 3.1, 5.1], "RPBE": [0.58, 0.58, 10.5, 11.6, 12.3], "log10_prefactor": 16.7}, {"step": "CH* → C* + H*", "rev-vdW-DF2": [-0.01, 1.11, 2.3, 4.2, 5.5], "r²SCAN+rVV10": [-0.03, 1.18, 1.5, 3.5, 4.9], "optB88-vdW": [0.04, 1.17, 1.6, 3.6, 5.0], "RPBE": [0.16, 1.24, 0.9, 3.0, 4.5], "bonds_at_the_saddle": "C–H 1.53 Å", "log10_prefactor": 13.9}, {"step": "2 N* → N2*", "times": "1/2", "rev-vdW-DF2": [1.97, 2.59, -13.7, -8.9, -5.6], "r²SCAN+rVV10": [2.1, 2.78, -15.8, -10.7, -7.0], "optB88-vdW": [2.07, 2.63, -14.1, -9.3, -5.8], "RPBE": [2.01, 2.6, -13.8, -9.0, -5.6], "bonds_at_the_saddle": "N–N 1.82 Å", "log10_prefactor": 13.8}, {"step": "N2* → N2(g)", "times": "1/2", "rev-vdW-DF2": [1.61, 1.61, -0.6, 2.4, 4.4], "r²SCAN+rVV10": [1.8, 1.8, -2.6, 0.7, 3.0], "optB88-vdW": [1.5, 1.5, 0.6, 3.3, 5.2], "RPBE": [0.78, 0.78, 8.3, 9.7, 10.6], "log10_prefactor": 16.5}, {"step": "2 H* → H2*, with no saddle by assumption", "times": "5/2", "note": "Many starts of H2* fell apart as they relaxed on the learned potential PET-MAD, so the simulation lets it split and rejoin with no saddle, beside any path that has one. DFT didn't test that.", "reaction_energy_eV": {"rev-vdW-DF2": 1.01, "r²SCAN+rVV10": 1.13, "optB88-vdW": 0.99, "RPBE": 0.95}}, {"step": "H2* → H2(g)", "times": "5/2", "rev-vdW-DF2": [0.4, 0.4, 10.5, 11.1, 11.6], "r²SCAN+rVV10": [0.49, 0.49, 9.5, 10.3, 10.9], "optB88-vdW": [0.35, 0.35, 11.0, 11.6, 11.9], "RPBE": [0.21, 0.21, 12.6, 12.8, 13.0], "log10_prefactor": 14.7}, {"step": "Mo* → Mo(s)", "reaction_energy_eV": {"rev-vdW-DF2": -1.12, "r²SCAN+rVV10": -1.18, "optB88-vdW": -1.03, "RPBE": -0.99}}]}, {"dose": "N2O", "sum": "11 N2O(g) + 2 C2* + C* → 5 CO2(g) + 11 N2(g) + O*", "steps": [{"step": "N2O(g) → N2* + O*", "times": "11", "note": "No minimum was found for N2O*, whose pieces stand for it.", "rev-vdW-DF2": [-6.13, 0.0, 5.1, 5.0, 5.0], "r²SCAN+rVV10": [-6.61, 0.0, 5.1, 5.0, 5.0], "optB88-vdW": [-6.16, 0.0, 5.1, 5.0, 5.0], "RPBE": [-4.94, 0.0, 5.1, 5.0, 5.0]}, {"step": "C2* + O* → CCO*", "times": "2", "rev-vdW-DF2": [2.17, 2.7, -15.2, -10.2, -6.7], "r²SCAN+rVV10": [2.36, 2.87, -17.0, -11.7, -8.0], "optB88-vdW": [2.22, 2.74, -15.7, -10.6, -7.0], "RPBE": [1.98, 2.7, -15.2, -10.2, -6.7], "bonds_at_the_saddle": "C–O 1.58 Å", "log10_prefactor": 13.5}, {"step": "CCO* → CO* + C*", "times": "2", "rev-vdW-DF2": [-0.3, 0.84, 4.9, 6.4, 7.5], "r²SCAN+rVV10": [-0.37, 0.89, 4.4, 6.1, 7.2], "optB88-vdW": [-0.3, 0.79, 5.4, 6.9, 7.9], "RPBE": [-0.23, 0.64, 7.0, 8.2, 9.1], "bonds_at_the_saddle": "C–C 1.78 Å", "log10_prefactor": 13.9}, {"step": "N2* → N2(g)", "times": "11", "values": "as above"}, {"step": "C* + O* → CO*", "times": "3", "rev-vdW-DF2": [1.73, 2.56, -13.8, -9.0, -5.7], "r²SCAN+rVV10": [1.88, 2.79, -16.1, -11.0, -7.4], "optB88-vdW": [1.71, 2.54, -13.5, -8.8, -5.5], "RPBE": [1.4, 2.42, -12.3, -7.8, -4.7], "bonds_at_the_saddle": "C–O 1.88 Å", "log10_prefactor": 13.5}, {"step": "CO* + O* → CO2*", "times": "5", "values": "as above"}, {"step": "CO2* → CO2(g)", "times": "5", "values": "as above"}]}]}, "competing_reactions": {"fastest_steps_of_each_reactant_and_ligand": {"MoCp(CO)2(NO)*": [{"step": "MoCp(CO)2(NO)* → MoCpN(CO)2* + O*, with no saddle by assumption", "values": "as above"}, {"step": "MoCp(CO)2(NO)* → MoCp(CO)(NO)* + CO*", "rev-vdW-DF2": [-0.04, 0.55, 7.5, 8.5, 9.2], "r²SCAN+rVV10": [-0.13, 0.54, 7.6, 8.6, 9.3], "optB88-vdW": [-0.08, 0.53, 7.6, 8.6, 9.3], "RPBE": [-0.17, 0.59, 7.0, 8.1, 8.9], "bonds_at_the_saddle": "Mo–C 2.58 Å", "log10_prefactor": 13.3}, {"step": "MoCp(CO)2(NO)* → MoCp(CO)2* + NO*", "rev-vdW-DF2": [-0.37, 0.52, 7.4, 8.3, 9.0], "r²SCAN+rVV10": [-0.49, 0.51, 7.4, 8.4, 9.0], "optB88-vdW": [-0.37, 0.53, 7.2, 8.2, 8.9], "RPBE": [-0.38, 0.55, 7.0, 8.0, 8.7], "bonds_at_the_saddle": "Mo–O 2.92 Å", "log10_prefactor": 12.8}, {"step": "MoCp(CO)2(NO)* → MoCp(CO)2(NO)(g)", "rev-vdW-DF2": [6.14, 6.14, -44.8, -33.3, -25.3], "r²SCAN+rVV10": [6.77, 6.77, -51.5, -38.9, -30.0], "optB88-vdW": [5.96, 5.96, -42.8, -31.7, -23.9], "RPBE": [3.51, 3.51, -16.7, -10.2, -5.6], "log10_prefactor": 20.7}], "(Cp)*": [{"step": "(Cp)* → CHCHCHCHCH*", "values": "as above"}, {"step": "(Cp)* → cyclo[CCHCHCHCH]* + H*", "rev-vdW-DF2": [-0.31, 0.75, 6.2, 7.3, 8.2], "r²SCAN+rVV10": [-0.41, 0.75, 6.2, 7.4, 8.2], "optB88-vdW": [-0.29, 0.8, 5.7, 6.9, 7.8], "RPBE": [-0.27, 0.78, 5.9, 7.1, 8.0], "bonds_at_the_saddle": "C–H 1.51 Å", "log10_prefactor": 14.0}, {"step": "(Cp)* + O* → cyclo[CCHCHCHCH]* + OH*", "rev-vdW-DF2": [0.81, 1.51, -2.2, 0.4, 2.3], "r²SCAN+rVV10": [0.76, 1.51, -2.2, 0.4, 2.3], "optB88-vdW": [0.82, 1.55, -2.6, 0.1, 2.0], "RPBE": [0.83, 1.5, -2.1, 0.5, 2.4], "bonds_at_the_saddle": "C–H 1.58 Å, H–O 1.16 Å", "log10_prefactor": 13.7}], "CO*": [{"step": "CO* → C* + O*", "rev-vdW-DF2": [-1.73, 0.83, 3.9, 5.4, 6.4], "r²SCAN+rVV10": [-1.88, 0.9, 3.1, 4.7, 5.8], "optB88-vdW": [-1.71, 0.82, 4.0, 5.4, 6.4], "RPBE": [-1.4, 1.03, 1.8, 3.6, 4.9], "bonds_at_the_saddle": "C–O 1.88 Å", "log10_prefactor": 12.7}, {"step": "CO* → CO(g)", "rev-vdW-DF2": [1.97, 1.97, -4.7, -1.1, 1.4], "r²SCAN+rVV10": [2.17, 2.17, -6.7, -2.8, -0.1], "optB88-vdW": [1.91, 1.91, -4.0, -0.5, 1.8], "RPBE": [1.45, 1.45, 0.9, 3.5, 5.3], "log10_prefactor": 16.2}], "NO*": [{"step": "NO* → N* + O*", "note": "Its lowest proposed path had no saddle. Any further barrier is the height of a pose on that path over the lowest one.", "rev-vdW-DF2": [-3.16, 0.0, 13.0, 13.1, 13.1], "r²SCAN+rVV10": [-3.37, 0.0, 13.0, 13.1, 13.1], "optB88-vdW": [-3.22, 0.0, 13.0, 13.1, 13.1], "RPBE": [-3.12, 0.0, 13.0, 13.1, 13.1], "log10_prefactor": 13.1}, {"step": "NO* → NO(g)", "rev-vdW-DF2": [3.82, 3.82, -23.5, -16.5, -11.5], "r²SCAN+rVV10": [3.96, 3.96, -24.9, -17.7, -12.6], "optB88-vdW": [3.8, 3.8, -23.2, -16.2, -11.4], "RPBE": [2.97, 2.97, -14.3, -8.9, -5.1], "log10_prefactor": 17.2}]}, "the_precursor_alone": {"about": "One dose and purge of the precursor on the clean face at 400 °C, in rev-vdW-DF2's simulation.", "gases_given_off_less_taken_up_per_nm2": {"MoCp(CO)2(NO)(g)": -2.1, "CO(g)": 1.9, "H2(g)": 0.34, "N2(g)": 0.014, "HCN(g)": 0.0063}, "left_on_each_nm2": {"O*": 2.4, "MoCpN(CO)*": 1.9, "C2*": 0.4, "C*": 0.21, "N*": 0.11}, "one_of_its_routes": "MoCp(CO)2(NO)(g) → MoCpN(CO)* + CO(g) + O*", "steps": [{"step": "MoCp(CO)2(NO)(g) → MoCp(CO)2(NO)*", "values": "as above"}, {"step": "MoCp(CO)2(NO)* → MoCpN(CO)2* + O*, with no saddle by assumption", "values": "as above"}, {"step": "MoCpN(CO)2* → MoCpN(CO)* + CO*", "values": "as above"}, {"step": "CO* → CO(g)", "values": "as above"}]}, "by_thermodynamics": {"about": "Each reactant's most favourable overall reaction by itself or with the film, whatever its rate, among the calculated solids and this network's gases, by rev-vdW-DF2's free energy at 300 °C.", "MoCp(CO)2(NO)": {"reaction": "33/2 Mo(s) + MoCp(CO)2(NO)(g) → 7 Mo2C(s) + Mo2N(s) + 3/2 MoO2(s) + 5/2 H2(g)", "electronic energy, and free energy at 200, 300 and 400 °C with each gas at 1 bar, in eV": {"rev-vdW-DF2": [-10.91, -11.78, -11.79, -11.84], "r²SCAN+rVV10": [-10.81, -11.68, -11.7, -11.74], "optB88-vdW": [-10.86, -11.73, -11.75, -11.79], "RPBE": [-6.62, -7.49, -7.5, -7.54]}, "agreement": "The functionals agree on the sign at 300 °C, where they differ by up to 4.29 eV, or 40% of its mean size."}, "N2O": {"reaction": "9/2 Mo(s) + N2O(g) → 2 Mo2N(s) + 1/2 MoO2(s)", "electronic energy, and free energy at 200, 300 and 400 °C with each gas at 1 bar, in eV": {"rev-vdW-DF2": [-5.69, -4.91, -4.74, -4.58], "r²SCAN+rVV10": [-5.88, -5.11, -4.93, -4.77], "optB88-vdW": [-5.9, -5.13, -4.95, -4.79], "RPBE": [-3.87, -3.09, -2.92, -2.76]}, "agreement": "The functionals agree on the sign at 300 °C, where they differ by up to 2.03 eV, or 46% of its mean size."}}, "decomposition_in_the_gas": {"method": "Single points in Gaussian bases in our DFT code, on PBE0-D3(BJ) structures, for the single steps that a search with the learned potential OrbMol-v2 found likeliest. Saddles have transition-state theory's rates, and bonds that break without one a ceiling, from rejoining at every collision. The rates are for 10 Pa of the vapour in 100 Pa of N2, and are forward ones alone, so less is lost where the products rejoin. Surfaces, chains and routes of several steps aren't counted, and can be far faster. Against 5 measured rates of silanes' and aluminium alkyls' eliminations at high pressure, the rates were off by a mean factor of 18.1 in ωB97M-V, 19.8 in PBE0-D3(BJ) and 86.0 in r²SCAN-D4. As free-energy barriers, in ωB97M-V, 8 differences between them of over 0.2 eV (0.68 on average) were 29% off, and 100% had the right sign. So ωB97M-V missed our pass mark (tenfold, with differences under 50% off and 85% right in sign). No transition metal's rate was checked, nor the slowing at low pressure. These rates aren't in the simulation.", "MoCp(CO)2(NO)": {"fastest_at_400_°C": "MoCp(CO)2(NO) → MoCp(CO)(NO) + CO", "log10 of a ceiling on the calculated channels' forward rate per second at 200, 300 and 400 °C": {"ωB97M-V": [-3.8, 0.0, 2.7], "PBE0-D3(BJ)": [-7.1, -2.7, 0.4], "r²SCAN-D4": [-8.1, -3.5, -0.3], "ωB97M(2)": [-5.1, -1.0, 1.8], "CCSD(T)": [-4.5, -0.5, 2.2]}}, "N2O": {"fastest_at_400_°C": "N2O → N2 + O", "doubts": ["Some of these results are doubtful; see the notes after them."], "log10 of a ceiling on the calculated channels' forward rate per second at 200, 300 and 400 °C": {"ωB97M-V": [-8.2, -5.2, -3.2], "PBE0-D3(BJ)": [-12.3, -8.5, -5.9], "r²SCAN-D4": [-14.2, -10.2, -7.3], "ωB97M(2)": [-8.5, -5.5, -3.4], "CCSD(T)": [-7.4, -4.6, -2.6]}, "notes_on_the_results": {"doubts": ["The fastest channel, N2O → N2 + O, needs a change of spin, so its real rate may be lower by many powers of ten."]}}}}, "simulated_growth": {"about": "Simulated every 25 °C. Growth is the metal's atoms a nm² in the last cycle, and counts from 0.15. It's unlimited, as in chemical vapour deposition, if it's over 30 or if a dose of the precursor by itself still deposits over a quarter as much after 200 to 1,900 s of it, on the shared steps, which lack any traps or routes that this cycle's add. That deposit may then still be changing, by tenfold or more. What one reactant deposits otherwise is named at about that share, and etching is a net loss of the metal. Such rates assume an endless supply of gas. Self-limited growth needn't be saturated, since the cycle may clear the residues that stop a reactant by itself. A window is where growth is self-limited, the metal's share of the deposit is within 9 at.% of the film's, the precursor doesn't go on depositing with its residues, and no foreign solid is named. One is named only if it's favoured at the end of every dose (in unlimited growth, of the precursor's), among the elements and the incomplete set of compounds, nearly all binary, that were calculated. The face also has to hold over one atom a nm² of each of its foreign elements, even if only in whole ligands, so a solid may be favoured within a window too. Of several, the one that gains most for each of its atoms is named, though another may be more stable. Where the cycles swing, and no solid passes that test in all of them, one that passes it in over half of them is named. Wherever growth passed those tests as self-limited, up to five cycles were also run with the precursor's dose 100 times as long, and likewise with that of any co-reactant with Al or Zn. The precursor's part of a deposit is its metal, and that co-reactant's is all the rest. Unless that part was then under 4.5 atoms a nm², or under 7.5 times the usual growth, whole runs followed with the dose 10 and 100 times as long, and one that swings gives its mean. A rise from one length to the next is steep if each usual dose's length adds over 0.15 atoms a nm², and over a quarter of the usual growth. Growth doesn't count as self-limited where that part passes 45 atoms a nm² (80 for the precursor on a metal, with a co-reactant of Si or B, or with one of Al or Zn where the precursor alone deposits under 0.15) with or after a steep rise, even if it then levels off. Where the hundredfold dose gave under 45, but over 13.5 and over 22.5 times the usual growth, a dose 1,000 times as long was run too, which counts only if its own rise is steep. All those runs start from the clean face, which a longer dose can poison sooner, so a rise can be missed. The amounts are given up to 400 °C, and not for the further runs. All four functionals put every checked deposition from a halide, a carbonyl or RuO4 too far uphill, by about half of its enthalpy's mean size, so a lack of growth, or etching, may be false even where they agree.", "doubt": "The precursor's carbon has no sink in the model's main runs, so any that stays shuts the face, and limits the growth by assumption. A lack of deposition by the precursor alone, or a window's upper end, is therefore no sign that it's stable. In the other limit, if its carbon can also become graphite with no barrier, which may be too easy, the precursor alone first goes on depositing at 575 °C in rev-vdW-DF2. Only bare C atoms and chains become graphite, so any other fragments can jam the face, and delay that by over 100 K. At 400 °C in rev-vdW-DF2; 400 to 425 °C in optB88-vdW; 375 °C in RPBE the cycles don't settle, but swing, and their mean is given. Such swings need the model's uniform layer, and may not be real. Near or below the simulated amounts of O*, DFT's layers rebuild the face or react, so their saturation is unsure, and a real face may go on reacting.", "rev-vdW-DF2": {"outcomes": {"50 to 375 °C": "no growth of Mo, with solid MoO2 favoured", "400 to 425 °C": "self-limited growth, with solid MoO2 favoured", "450 °C": "self-limited growth", "475 °C": "self-limited growth, with solid MoO2 favoured", "500 to 650 °C": "self-limited growth"}, "°C": [100, 150, 200, 250, 300, 350, 400], "Mo in a cycle": [0, 0, 0, 0, 0, 0.05, 0.26], "Mo from the precursor alone, with no sink for its carbon": [0, 0, 0, 0, 0, 0, 0], "Mo from the precursor alone, if its residues can form solids, and its carbon graphite, with no barrier": [0, 0, 0, 0, 0, 0, 0], "where_the_layer_swings_from_cycle_to_cycle_so_that_the_last_ones'_mean_is_given": "400 to 425 °C", "C left in broken ligands by its first dose": [0, 0, 0, 0, 0.03, 0.19, 1.0], "at_375_°C_where_the_cycles_give_no_growth": {"left_on_each_nm2": {"O*": 16, "MoCp(NO)*": 2.3, "MoCpN(CO)*": 0.24, "MoCpN*": 0.11}, "most_limiting_step": "MoCpN* → Mo(Cp)* + N*, in the dose and purge of MoCp(CO)2(NO). Its barrier on the bare face is 0.99 eV. Made ten times faster both ways, it raises the growth a few cycles later from 0.086 to 0.44, the most of 40 tried that pile up no residue. Over the last 20 of 200 more cycles the mean growth is 0.44 with that haste, and 0.086 without."}}, "r²SCAN+rVV10": {"outcomes": {"50 to 300 °C": "no growth of Mo, with solid MoO2 favoured", "325 to 375 °C": "self-limited growth, with solid MoO2 favoured", "400 to 425 °C": "no growth of Mo, with solid MoO2 favoured", "450 °C": "self-limited growth, with solid MoN favoured", "475 °C": "self-limited growth, with solid MoO2 favoured", "500 to 525 °C": "self-limited growth", "550 °C": "self-limited growth, with solid MoO2 favoured", "575 °C": "self-limited growth, with solid Mo2N favoured", "600 to 650 °C": "self-limited growth"}, "°C": [100, 150, 200, 250, 300, 350, 400], "Mo in a cycle": [0, 0, 0, 0, 0, 0.19, 0.0054], "Mo from the precursor alone, with no sink for its carbon": [0, 0, 0, 0, 0, 0, 0], "Mo from the precursor alone, if its residues can form solids, and its carbon graphite, with no barrier": [0, 0, 0, 0, 0, 0, 0], "where_the_layer_swings_from_cycle_to_cycle_so_that_the_last_ones'_mean_is_given": "350 to 375 and 450 °C", "C left in broken ligands by its first dose": [0, 0, 0, 0, 0.0051, 0.04, 0.24], "at_300_°C_where_the_cycles_give_no_growth": {"left_on_each_nm2": {"O*": 16, "MoN(CO)*": 3.4, "MoCpN(CO)*": 0.2}, "most_limiting_step": "MoCpN(CO)* → MoCpN* + CO*, in the dose and purge of N2O. Its barrier on the bare face is 0.92 eV. Made ten times faster both ways, it raises the growth a few cycles later from 5.7e-07 to 5.5e-06, the most of 1 tried that pile up no residue. Over the last 20 of 200 more cycles the mean growth is 7e-06 with that haste, and 2.2e-07 without."}}, "optB88-vdW": {"outcomes": {"50 to 375 °C": "no growth of Mo, with solid MoO2 favoured", "400 °C": "self-limited growth, with solid MoO2 favoured", "425 to 450 °C": "self-limited growth", "475 °C": "self-limited growth, with solid MoO2 favoured", "500 to 650 °C": "self-limited growth"}, "°C": [100, 150, 200, 250, 300, 350, 400], "Mo in a cycle": [0, 0, 0, 0, 0, 0.0054, 0.16], "Mo from the precursor alone, with no sink for its carbon": [0, 0, 0, 0, 0, 0, 0], "Mo from the precursor alone, if its residues can form solids, and its carbon graphite, with no barrier": [0, 0, 0, 0, 0, 0, 0], "where_the_layer_swings_from_cycle_to_cycle_so_that_the_last_ones'_mean_is_given": "400 to 425 and 500 °C", "C left in broken ligands by its first dose": [0, 0, 0, 0, 0.039, 0.21, 0.89], "at_375_°C_where_the_cycles_give_no_growth": {"left_on_each_nm2": {"O*": 16, "MoCp(NO)*": 2.2, "MoCpN(CO)*": 0.42}, "most_limiting_step": "None was confirmed. Making MoCpN(CO)* → MoCpN* + CO* ten times faster both ways raises the growth a few cycles later from 0.0057 to 0.022, the most of 43 tried that pile up no residue, but that gain fades. Over the last 20 of 200 more cycles the mean growth is 0.012 with that haste, and 0.013 without. No other step was followed so long."}}, "RPBE": {"outcomes": {"50 to 375 °C": "no growth of Mo, with solid Mo4O11 favoured", "400 to 425 °C": "self-limited growth, with solid Mo4O11 favoured", "450 to 650 °C": "self-limited growth"}, "°C": [100, 150, 200, 250, 300, 350, 400], "Mo in a cycle": [0, 0, 0, 0, 0, 0, 2.2], "Mo from the precursor alone, with no sink for its carbon": [0, 0, 0, 0, 0, 0, 0], "Mo from the precursor alone, if its residues can form solids, and its carbon graphite, with no barrier": [0, 0, 0, 0, 0, 0, 0], "where_the_layer_swings_from_cycle_to_cycle_so_that_the_last_ones'_mean_is_given": "375 and 425 °C", "C left in broken ligands by its first dose": [0, 0, 0, 0.0097, 0.096, 0.54, 2.1], "at_375_°C_where_the_cycles_give_no_growth": {"left_on_each_nm2": {"O*": 14, "MoCpN*": 2.1, "CN*": 0.56}}}, "rev-vdW-DF2, if every adsorbate crowds every other": {"50 to 650 °C": "no growth of Mo, with solid MoO2 favoured"}}, "one_simulated_cycle": {"about": "The mean of the last 26 of the 100 cycles, which swing, of rev-vdW-DF2's simulation at 400 °C, on each nm². Only the largest amounts are given.", "doses": [{"dose": "MoCp(CO)2(NO)", "gases_given_off_less_taken_up": {"H2(g)": 0.44, "CO(g)": 0.41, "CO2(g)": 0.27, "MoCp(CO)2(NO)(g)": -0.26, "HCN(g)": 0.12, "N2(g)": 0.055, "O2(g)": 0.033}, "left_after_its_purge": {"O*": 15, "CN*": 5.7, "MoCpN(CO)*": 0.25, "C2*": 0.18, "C*": 0.15, "MoN(CO)*": 0.1}}, {"dose": "N2O", "gases_given_off_less_taken_up": {"N2(g)": 15000000, "N2O(g)": -15000000, "O2(g)": 7600000, "CO2(g)": 0.99, "H2(g)": 0.14}, "left_after_its_purge": {"O*": 15, "CN*": 5.8, "MoCpN*": 0.17, "MoN(CO)*": 0.16, "MoCp(NO)*": 0.099}}]}, "simulated_window_up_to_400_°C": {"rev-vdW-DF2": "none", "r²SCAN+rVV10": "none", "optB88-vdW": "none", "RPBE": "none", "agreement": "No functional has one.", "rev-vdW-DF2, if every adsorbate crowds every other": "none", "self-limited growth, without the window's other conditions": {"rev-vdW-DF2": "400 °C", "r²SCAN+rVV10": "325 to 375 °C", "optB88-vdW": "400 °C", "RPBE": "400 °C"}}}